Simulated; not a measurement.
{"series": "Permittivity and gap: perovskite AZrO₃ with 2 interstitial H and 1 A vacancy in 8 formula units, in the lowest arrangement found, stress-free", "what_changes": "A", "about": "These values are gathered from the members' own records, and the series may have further members that aren't given here. A pair of members is compared in the methods that have both. The methods disagree on it if two put it in opposite orders, each by more than any stated margin, and it's otherwise too close to tell if one is within that margin. Signs are counted likewise. A percentage is null where the mean size is within the margin. Agreement between methods doesn't show that they're right.", "quantities": [{"quantity": "1000 over the mean static permittivity", "methods_and_checks": ["DFT in VASP at 0 K, in small ordered cells, from structures that the learned potential PET-MAD proposed. Each functional has its own relaxations. A ferroelectric cell's permittivity is that of one frozen domain. So a dopant or strain that makes it more polar can lower it here, and yet raise it at room temperature, by bringing the Curie point nearer. No such permittivity has a check against measurements. Of the checks against measurements that bear on such cells, r²SCAN+rVV10 passed 2 and missed 1, as the members' records say. It missed the check of changes with doping and alloying. A doped cell is one arrangement in one shape of cell, either of which can decide the sign of a change."], "members": [{"member": "Ba", "note": "By formal charges, its ions' shifts give a polarisation in µC/cm² of 7.8 in r²SCAN+rVV10, 8.4 in PBEsol and 8.4 in the LDA. Its own record lists a doubt.", "r²SCAN+rVV10": 27.8, "PBEsol": 23.9, "LDA": 26.1}, {"member": "Sr", "note": "By formal charges, its ions' shifts give a polarisation in µC/cm² of 7.3 in r²SCAN+rVV10, 7.7 in PBEsol and 7.9 in the LDA. Its own record lists a doubt.", "r²SCAN+rVV10": 31.6, "PBEsol": 29.2, "LDA": 32.5}], "agreement": {"margin": 0.4, "all methods": {"on_each_member's_sign": {"agree": 2, "disagree": 0}, "on_each_pair's_order": {"agree": 1, "disagree": 0}}, "PBEsol against r²SCAN+rVV10": {"on_each_member's_sign": {"agree": 2, "disagree": 0}, "on_each_pair's_order": {"agree": 1, "disagree": 0}, "mean_difference": -3.15, "mean_absolute_difference_as_percent_of_the_mean_size": 10.6, "mean_absolute_difference_in_changes_between_members_as_percent_of_their_mean_size": 39.5}, "LDA against r²SCAN+rVV10": {"on_each_member's_sign": {"agree": 2, "disagree": 0}, "on_each_pair's_order": {"agree": 1, "disagree": 0}, "mean_difference": -0.4, "mean_absolute_difference_as_percent_of_the_mean_size": 4.4, "mean_absolute_difference_in_changes_between_members_as_percent_of_their_mean_size": 68.4}}}, {"quantity": "the permittivity between fields of ±1 MV/cm along the most polarisable axis", "methods_and_checks": ["DFT in VASP at 0 K, in small ordered cells, from structures that the learned potential PET-MAD proposed. Each functional has its own relaxations. For such cells it has no check against measurements. A doped cell is one arrangement in one shape of cell, either of which can decide the sign of a change."], "members": [{"member": "Ba", "note": "Its own record lists a doubt.", "r²SCAN+rVV10": 38.9, "PBEsol": 46.1, "LDA": 42.2}, {"member": "Sr", "note": "Its own record lists a doubt.", "r²SCAN+rVV10": 32.5, "PBEsol": 35.5, "LDA": 32.4}], "agreement": {"margin": 1.2, "all methods": {"on_each_member's_sign": {"agree": 2, "disagree": 0}, "on_each_pair's_order": {"agree": 1, "disagree": 0}}, "PBEsol against r²SCAN+rVV10": {"on_each_member's_sign": {"agree": 2, "disagree": 0}, "on_each_pair's_order": {"agree": 1, "disagree": 0}, "mean_difference": 5.1, "mean_absolute_difference_as_percent_of_the_mean_size": 14.3, "mean_absolute_difference_in_changes_between_members_as_percent_of_their_mean_size": 65.6}, "LDA against r²SCAN+rVV10": {"on_each_member's_sign": {"agree": 2, "disagree": 0}, "on_each_pair's_order": {"agree": 1, "disagree": 0}, "mean_difference": 1.6, "mean_absolute_difference_as_percent_of_the_mean_size": 4.8, "mean_absolute_difference_in_changes_between_members_as_percent_of_their_mean_size": 53.1}}}, {"quantity": "the gap, in eV", "methods_and_checks": ["DFT in VASP at 0 K, in small ordered cells, from structures that the learned potential PET-MAD proposed. Each functional has its own relaxations, but for the hybrids and any G₀W₀, which are on the r²SCAN+rVV10 structures. Of the checks against measurements that bear on such cells, HSE06 passed 1 and missed none, as the members' records say. A doped cell is one arrangement in one shape of cell, either of which can decide the sign of a change."], "members": [{"member": "Ba", "note": "Its own record lists a doubt.", "r²SCAN+rVV10": 3.77, "PBEsol": 3.27, "LDA": 3.31, "HSE06": 4.8, "dielectric-dependent hybrid": 5.2}, {"member": "Sr", "note": "Its own record lists a doubt.", "r²SCAN+rVV10": 4.03, "PBEsol": 3.49, "LDA": 3.51, "HSE06": 5.08, "dielectric-dependent hybrid": 5.57}], "agreement": {"margin": 0.02, "all methods": {"on_each_member's_sign": {"agree": 2, "disagree": 0}, "on_each_pair's_order": {"agree": 1, "disagree": 0}}, "PBEsol against r²SCAN+rVV10": {"on_each_member's_sign": {"agree": 2, "disagree": 0}, "on_each_pair's_order": {"agree": 1, "disagree": 0}, "mean_difference": -0.52, "mean_absolute_difference_as_percent_of_the_mean_size": 13.3, "mean_absolute_difference_in_changes_between_members_as_percent_of_their_mean_size": 15.4}, "LDA against r²SCAN+rVV10": {"on_each_member's_sign": {"agree": 2, "disagree": 0}, "on_each_pair's_order": {"agree": 1, "disagree": 0}, "mean_difference": -0.49, "mean_absolute_difference_as_percent_of_the_mean_size": 12.6, "mean_absolute_difference_in_changes_between_members_as_percent_of_their_mean_size": 23.1}, "HSE06 against r²SCAN+rVV10": {"on_each_member's_sign": {"agree": 2, "disagree": 0}, "on_each_pair's_order": {"agree": 1, "disagree": 0}, "mean_difference": 1.04, "mean_absolute_difference_as_percent_of_the_mean_size": 26.7, "mean_absolute_difference_in_changes_between_members_as_percent_of_their_mean_size": 7.7}, "dielectric-dependent hybrid against r²SCAN+rVV10": {"on_each_member's_sign": {"agree": 2, "disagree": 0}, "on_each_pair's_order": {"agree": 1, "disagree": 0}, "mean_difference": 1.49, "mean_absolute_difference_as_percent_of_the_mean_size": 38.1, "mean_absolute_difference_in_changes_between_members_as_percent_of_their_mean_size": 42.3}}}]}